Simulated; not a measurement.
{"material": "ZrO2 with Sc on 12.5% of the cation sites and compensating vacancies on 3.12% of the O sites, as a (001) film at 0% biaxial strain", "series": ["ZrO2 with 2n Sc on cation sites and n anion vacancies, in a cell of 32 formula units, as a (001) film at 0% strain: the number n changes", "Fluorite oxides with 4 Sc on cation sites and 2 anion vacancies, in a cell of 32 formula units, as a (001) film at 0% strain: the host changes", "ZrO2 with 4 X on cation sites and 2 anion vacancies, in a cell of 32 formula units, as a (001) film at 0% strain: the element X changes", "ZrO2 with 4 Sc on cation sites and 2 anion vacancies, in a cell of 32 formula units, as a (001) film: the strain changes"], "method": "Plane-wave PAW DFT in our DFT code, with static nuclei, in a neutral periodic cell of 32 formula units, Zr28Sc4O62. Structures were searched with the learned potential PET-MAD, which also proposed the steps, and relaxed on r²SCAN+rVV10's forces at the k-point (¼, ¼, ¼). Values in r²SCAN, PBEsol and LDA are each relaxed again in that functional, on its own lattice, and HSE06's are single points on the r²SCAN+rVV10 structures. Energies, gaps and charges are taken on four k-points that include Γ, after a search for lower electronic states, which also tries spin in the main method, and in the others if the gap is narrow. A gap is between the last filled and the first empty level there, a defect's included. The smooth cutoff is centred at 570 eV, or 510 eV in HSE06. The film is a bulk cell with no surfaces, whose plane is held at this strain from the same composition's stress-free polar phase (positive is tensile). It can stretch and shear out of that plane. The polar phase's long axis is a, its polar and spacer layers alternate along b, and its polar axis is c. Space groups are those of the pure oxides. The starting state was tested for a plateau by relaxing its atoms further, towards 0.001 eV/Å, and then its cell if they moved, and any fall of over 0.5 meV per formula unit was kept. The reversed states and any minimum on a route weren't tested so. The cations are in one fixed quasi-random arrangement. Coordinations are Hoppe's effective ones, with their weighted bond lengths. The dopants' and vacancies' sites aren't searched again in the reversed state, so it can differ in energy. Uniform reversal is a climbing elastic band on which the rows of anions along c are held in step, as is the ions' net shift along a and b. The atoms are otherwise free. A barrier is its top over the starting state. That top wasn't tested for a second unstable direction, so a lower way may lie beside it. The polarisation is half the charge that a reversal moves along c, by Berry phases. Those phases, and the images' and the reversed state's energies, are at (¼, ¼, ¼). The steepest slope is the field along c at which the band's own path would run downhill throughout. Nothing is relaxed in a field, so it only estimates the intrinsic coercive field. Real films switch by nuclei and moving walls, at lower fields. The free path holds no atoms, and its barrier depends on the cell's size. It was searched with PET-MAD, on which its way between the saddles rests. The other methods have only the saddle that is highest in the main one.", "known_errors": ["The checks against measurements give mean differences, for r²SCAN+rVV10 unless another method is named. Our marks were set beforehand. A value's is in brackets, and changes between compositions or stresses have to be within 50% of their size, with 80% going the right way.", "The polarisation by the tetragonal route, against spontaneous ones inferred from Y-doped HfO2 films: 12% off on 3 values (mark 20%). This met our marks.", "That polarisation, against √3 times the remanent one of (111) HfO2 films with Ce, Y or Zr: 2.1 times as large on 5 values (mark 20%); the changes are 46% off; 2 of 2 go the right way. This missed our marks. A remanent value counts only the part of a film that is polar and switches.", "The steepest slope of a uniform reversal's energy against its polarisation, on the route where it's least, against the coercive fields along c of (111) HfO2 films with Ce, Y or Zr: 7.7 times as large on 5 values (mark 50%). This missed our marks. Films switch by nuclei and moving walls.", "Barriers have no measured values. Other dopants weren't checked, nor the effects of vacancies or strain.", "VASP's r²SCAN+rVV10 differs by 4% on 22 barriers (of 74 meV per formula unit on average).", "In undoped crystals, on 24 barriers (of 106 meV per formula unit on average), the differences from the RPA are 5% for r²SCAN+rVV10, 7% for r²SCAN, 5% for PBEsol, 9% for LDA and 12% for HSE06.", "The free path is searched twice, the second time harder, and the lower sound one is kept. ", "Our DFT code warns that the Berry phases' mesh is coarse, but 2×2×4 k-points changed 15 polarisations by 0.3% at most.", "Another quasi-random arrangement of the dopants changed 48 uniform barriers by 11% on average, and 37 meV per formula unit at most."], "doubts": ["Some of these results are doubtful; see the notes after them."], "starting_state": {"r²SCAN+rVV10": {"a_b_c_A": [5.232, 5.064, 5.103], "angles_deg": [89.7, 89.7, 90.0], "volume_per_cation_site_A3": 33.8, "by_element": {"Sc": {"coordination": 6.2, "bond_A": 2.136, "bader_charge_e": 2.12}, "Zr": {"coordination": 6.6, "bond_A": 2.139, "bader_charge_e": 2.68}, "O": {"coordination": 3.4, "bond_A": 2.14, "bader_charge_e": -1.35}}, "mean_anion_shifts_from_fluorite_A": {"tetragonal_along_a": 0.307, "polar_along_c": 0.215, "antipolar_along_c": 0.21}, "mean_stress_in_the_plane_GPa": 0.0}, "gap_eV": {"r²SCAN+rVV10": 4.05, "HSE06": 5.18}}, "uniform_reversal": {"by the tetragonal structure": {"motion": "The threefold oxygens go back through their fluorite sites, and the same layers end polar.", "barrier_meV_per_formula_unit": {"r²SCAN+rVV10": 12.0, "r²SCAN": 14.5, "PBEsol": 12.3, "HSE06": 13.7}, "polarisation_uC_per_cm2": {"r²SCAN+rVV10": 40.1, "r²SCAN": 39.4, "PBEsol": 41.2}, "steepest_slope_as_a_field_there_and_back_MV_per_cm": {"r²SCAN+rVV10": [4.8, 4.0], "r²SCAN": [4.2, 3.3], "PBEsol": [4.6, 3.9]}, "reversed_state's_energy_meV_per_formula_unit": {"r²SCAN+rVV10": 6.2, "r²SCAN": 5.8, "PBEsol": 5.8}, "r²SCAN+rVV10": {"tetragonal_minimum": "yes", "note": "A structure on the way lies below both polar states, so they're only metastable against it.", "anions'_mean_travel_against_the_cations_A": 0.442, "effective_charge_of_an_anion_over_that_travel_e": -1.98, "images": {"charge_switched_uC_per_cm2": [0.0, 5.2, 11.0, 17.8, 23.6, 30.5, 38.2, 45.4, 53.6, 61.7, 68.0, 74.5, 80.3], "energy_meV_per_formula_unit": [0.0, 1.6, 5.1, 7.2, 5.4, 0.0, -3.7, 0.4, 8.4, 11.9, 10.6, 7.7, 6.2], "largest_force_left_eV_per_A": 0.05}}, "top": {"r²SCAN+rVV10": {"a_b_c_A": [5.232, 5.064, 5.093], "angles_deg": [90.2, 90.0, 90.0], "volume_per_cation_site_A3": 33.73, "by_element": {"Sc": {"coordination": 6.0, "bond_A": 2.131, "bader_charge_e": 2.12}, "Zr": {"coordination": 6.4, "bond_A": 2.14, "bader_charge_e": 2.69}, "O": {"coordination": 3.3, "bond_A": 2.14, "bader_charge_e": -1.35}}, "mean_anion_shifts_from_fluorite_A": {"tetragonal_along_a": 0.274, "polar_along_c": -0.12, "antipolar_along_c": -0.111}, "mean_stress_in_the_plane_GPa": 0.4}, "gap_eV": {"r²SCAN+rVV10": 4.25, "HSE06": 5.39}}}, "with the layers changing roles": {"motion": "The spacer layers turn polar as the polar ones turn into spacers. Halfway is the Pbcn structure, or the tetragonal one where the antipolar shift vanishes.", "no_band_to_a_reversed_state": "In r²SCAN+rVV10 the reversed state relaxed to a structure nearer to the tetragonal phase. It ended 0.16 Å rms from the pure tetragonal phase, with 0 atoms over 0.7 Å from its sites, and 6% of the way to the antipolar phase."}, "across the cation planes": {"motion": "The threefold oxygens go on through a plane of cations, by the Pbcm structure. That moves charge the opposite way to the other two routes.", "barrier_meV_per_formula_unit": {"r²SCAN+rVV10": 169.0, "r²SCAN": 174.8, "PBEsol": 167.0, "HSE06": 192.5}, "polarisation_uC_per_cm2": {"r²SCAN+rVV10": 74.4, "r²SCAN": 74.5, "PBEsol": 73.8}, "steepest_slope_as_a_field_there_and_back_MV_per_cm": {"r²SCAN+rVV10": [17.6, 17.4], "r²SCAN": [18.7, 17.6], "PBEsol": [17.7, 17.6]}, "reversed_state's_energy_meV_per_formula_unit": {"r²SCAN+rVV10": 12.7, "r²SCAN": 12.4, "PBEsol": 12.6}, "r²SCAN+rVV10": {"anions'_mean_travel_against_the_cations_A": 0.808, "effective_charge_of_an_anion_over_that_travel_e": -2.0, "images": {"charge_switched_uC_per_cm2": [0.0, 9.2, 21.2, 36.7, 55.0, 75.2, 94.7, 112.4, 127.9, 139.4, 148.8], "energy_meV_per_formula_unit": [0.0, 6.2, 37.1, 94.1, 146.3, 168.8, 148.1, 96.1, 42.4, 18.5, 12.7], "largest_force_left_eV_per_A": 0.07}}, "top": {"r²SCAN+rVV10": {"a_b_c_A": [5.232, 5.064, 5.031], "angles_deg": [90.2, 90.1, 90.0], "volume_per_cation_site_A3": 33.32, "by_element": {"Sc": {"coordination": 5.6, "bond_A": 2.107, "bader_charge_e": 2.11}, "Zr": {"coordination": 6.1, "bond_A": 2.122, "bader_charge_e": 2.67}, "O": {"coordination": 3.1, "bond_A": 2.11, "bader_charge_e": -1.34}}, "mean_anion_shifts_from_fluorite_A": {"tetragonal_along_a": 0.324, "polar_along_c": 0.617, "antipolar_along_c": 0.618}, "mean_stress_in_the_plane_GPa": -0.3}, "gap_eV": {"r²SCAN+rVV10": 3.58, "HSE06": 4.64}}}}, "easiest_uniform_route": {"r²SCAN+rVV10": "by the tetragonal structure", "r²SCAN": "by the tetragonal structure", "PBEsol": "by the tetragonal structure", "HSE06": "by the tetragonal structure"}, "lowest_free_path_found": {"search": "PET-MAD relaxed 8 paths, towards 2 reversed states. The one that was kept, by its r²SCAN+rVV10 top, began as the route by the tetragonal structure, taken as a moving front. It has 2 high summits in PET-MAD, of which r²SCAN+rVV10 refined 1.", "barrier_meV_per_formula_unit": {"r²SCAN+rVV10": 10.3, "r²SCAN": 12.5, "PBEsol": 10.4, "LDA": 5.5, "HSE06": 12.6}, "r²SCAN+rVV10": {"barrier_eV_per_cell": 0.33, "barrier_over_the_lowest_uniform_one": 0.86, "rows_of_oxygen_at_the_top": {"under a fifth of the way": 0, "on their way": 7, "over four fifths of the way": 1}}, "top": {"r²SCAN+rVV10": {"a_b_c_A": [5.232, 5.064, 5.092], "angles_deg": [90.0, 90.1, 90.0], "volume_per_cation_site_A3": 33.72, "by_element": {"Sc": {"coordination": 6.0, "bond_A": 2.132, "bader_charge_e": 2.12}, "Zr": {"coordination": 6.5, "bond_A": 2.141, "bader_charge_e": 2.69}, "O": {"coordination": 3.3, "bond_A": 2.141, "bader_charge_e": -1.35}}, "mean_anion_shifts_from_fluorite_A": {"tetragonal_along_a": 0.272, "polar_along_c": -0.111, "antipolar_along_c": -0.105}, "mean_stress_in_the_plane_GPa": 0.6}, "gap_eV": {"r²SCAN+rVV10": 4.24, "HSE06": 5.38}}}, "changes": {"from": "ZrO2 with Sc on 12.5% of the cation sites and compensating vacancies on 3.12% of the O sites, stress-free", "the barrier to uniform reversal by the tetragonal structure, in meV per formula unit": {"r²SCAN+rVV10": 2.0, "methods_agree_on_the_sign": "too close to tell among these, but there is no value in LDA", "note": "In the other case a cell that this rests on has partly collapsed towards another phase or variant. Its record lists a further doubt on this."}, "the barrier to uniform reversal across the cation planes, in meV per formula unit": {"methods_agree_on_the_sign": "too close to tell among these, but there is no value in LDA", "note": "In the other case a cell that this rests on has partly collapsed towards another phase or variant. Its record lists a further doubt on this."}, "the barrier on the lowest free path found, in meV per formula unit": {"methods_agree_on_the_sign": "too close to tell among these, but there is no value in LDA", "note": "In the other case a cell that this rests on has partly collapsed towards another phase or variant. Its record lists a further doubt on this."}, "the polarisation that reverses by the tetragonal structure, in μC/cm²": {"r²SCAN+rVV10": 0.7, "r²SCAN": 0.7, "PBEsol": 0.2, "methods_agree_on_the_sign": "too close to tell among these, but there is no value in LDA", "note": "In the other case a cell that this rests on has partly collapsed towards another phase or variant. Its record lists a further doubt on this."}, "the polarisation that reverses across the cation planes, in μC/cm²": {"r²SCAN+rVV10": -0.8, "r²SCAN": -0.8, "PBEsol": -0.7, "methods_agree_on_the_sign": "yes among these, but there is no value in LDA", "note": "In the other case a cell that this rests on has partly collapsed towards another phase or variant. Its record lists a further doubt on this."}}, "r²SCAN+rVV10_structure_at_the_top_by_the_tetragonal_structure": {"cell_A": [[10.463, 0.0, 0.0], [0.0, 10.128, 0.0], [-0.002, -0.032, 10.186]], "fractional_positions": {"Sc": "0.9833 0.0041 0.0287; 0.2578 0.5182 0.2899; 0.4921 0.5060 0.5163; 0.5144 0.7374 0.7486", "Zr": "0.9922 0.0095 0.5210; 0.0132 0.2482 0.2675; 0.0015 0.2517 0.7707; 0.9902 0.5057 0.0322; 0.9933 0.5042 0.5199; 0.0129 0.7477 0.2743; 0.0122 0.7444 0.7825; 0.2585 0.0037 0.2708; 0.2366 0.9985 0.7545; 0.2317 0.2216 0.0026; 0.2415 0.2552 0.5179; 0.2634 0.5071 0.7780; 0.2396 0.7370 0.0326; 0.2455 0.7408 0.5309; 0.5002 0.0160 0.0302; 0.4909 0.0049 0.5244; 0.5111 0.2488 0.2814; 0.4999 0.2586 0.7614; 0.5127 0.5144 0.0075; 0.5114 0.7405 0.2717; 0.7622 0.0085 0.2764; 0.7537 0.0034 0.7694; 0.7364 0.2503 0.0209; 0.7407 0.2477 0.5266; 0.7588 0.5094 0.2741; 0.7629 0.5135 0.7730; 0.7406 0.7619 0.0159; 0.7449 0.7486 0.5206", "O": "0.1398 0.1085 0.1415; 0.1088 0.1191 0.3897; 0.1375 0.1224 0.6371; 0.0971 0.1106 0.8900; 0.1055 0.3558 0.1143; 0.1602 0.3674 0.3763; 0.0848 0.3617 0.6201; 0.1650 0.3467 0.8592; 0.1405 0.6117 0.1557; 0.1118 0.6243 0.4059; 0.1448 0.6177 0.6549; 0.1125 0.6078 0.9034; 0.0878 0.8551 0.1230; 0.1714 0.8650 0.3813; 0.0928 0.8707 0.6352; 0.1773 0.8468 0.8714; 0.3875 0.1583 0.1397; 0.3574 0.1356 0.3957; 0.3870 0.1289 0.6488; 0.3483 0.0810 0.8992; 0.4071 0.3930 0.3654; 0.3432 0.3786 0.6397; 0.3985 0.3755 0.9044; 0.3925 0.6091 0.1451; 0.3622 0.6488 0.3966; 0.3906 0.6235 0.6441; 0.3679 0.6430 0.8943; 0.3405 0.8933 0.1082; 0.4233 0.9005 0.3618; 0.3506 0.8789 0.6394; 0.6390 0.1167 0.1486; 0.6108 0.1136 0.4019; 0.6372 0.1216 0.6523; 0.5914 0.1437 0.9036; 0.5740 0.3645 0.1260; 0.6691 0.3547 0.3686; 0.5882 0.3619 0.6204; 0.6542 0.3832 0.8795; 0.6490 0.6214 0.1383; 0.6107 0.6115 0.3905; 0.6465 0.6201 0.6422; 0.6184 0.6331 0.8879; 0.5828 0.8583 0.1206; 0.6710 0.8530 0.3636; 0.5951 0.8641 0.6163; 0.6290 0.8884 0.8801; 0.8885 0.1453 0.1428; 0.8607 0.1396 0.3954; 0.8894 0.1373 0.6417; 0.8432 0.1396 0.8885; 0.8343 0.3980 0.1188; 0.9168 0.3974 0.3646; 0.8379 0.3942 0.6235; 0.9132 0.3943 0.8751; 0.8945 0.6409 0.1479; 0.8608 0.6368 0.3961; 0.8988 0.6398 0.6466; 0.8635 0.6367 0.8992; 0.8329 0.8988 0.1237; 0.9187 0.8960 0.3711; 0.8389 0.8965 0.6199; 0.8999 0.8852 0.8759"}}, "notes_on_the_results": {"doubts": ["In LDA, the reversed state of the route by the tetragonal structure relaxed to a structure nearer to the tetragonal phase. It ended 0.15 Å rms from the pure tetragonal phase, with 0 atoms over 0.7 Å from its sites, and 8% of the way to the polar phase.", "In LDA, the reversed state of the route across the cation planes relaxed to a structure nearer to the tetragonal phase. It ended 0.15 Å rms from the pure tetragonal phase, with 0 atoms over 0.7 Å from its sites, and 9% of the way to the polar phase."]}, "run_times": ["tighter r²SCAN+rVV10 relaxations of the phases in our DFT code, 6 runs (94 atoms): 60 to 320 s each on 8 vCPUs (AMD EPYC 9755, Intel Xeon).", "one route's r²SCAN+rVV10 relaxations and elastic bands in our DFT code, with starts and steps from PET-MAD, 3 runs (94 atoms): 417 to 1,517 s each on 8 vCPUs (AMD EPYC 9755).", "a search for paths with PET-MAD, and its r²SCAN+rVV10 saddles in our DFT code, 2 runs (94 atoms): 616 to 1,082 s each on 16 vCPUs (AMD EPYC 9755).", "r²SCAN+rVV10 single points in our DFT code, with a search for lower electronic states and Bader charges (94 atoms): 1,184 s on 8 vCPUs (AMD EPYC 9755).", "the phases, bands and saddle relaxed again in r²SCAN, in our DFT code, with steps from PET-MAD (94 atoms): 1,559 s on 8 vCPUs (AMD EPYC 9755).", "tighter r²SCAN relaxations of the phases in our DFT code (94 atoms): 274 s on 8 vCPUs (AMD EPYC 9755).", "r²SCAN single points in our DFT code, with a search for lower electronic states (94 atoms): 667 s on 8 vCPUs (AMD EPYC 9755).", "the phases, bands and saddle relaxed again in PBEsol, in our DFT code, with steps from PET-MAD (94 atoms): 748 s on 8 vCPUs (AMD EPYC 9755).", "tighter PBEsol relaxations of the phases in our DFT code (94 atoms): 216 s on 8 vCPUs (AMD EPYC 9755).", "PBEsol single points in our DFT code, with a search for lower electronic states (94 atoms): 176 s on 8 vCPUs (AMD EPYC 9755).", "the phases, bands and saddle relaxed again in LDA, in our DFT code, with steps from PET-MAD (94 atoms): 723 s on 8 vCPUs (AMD EPYC 9755).", "tighter LDA relaxations of the phases in our DFT code (94 atoms): 152 s on 8 vCPUs (AMD EPYC 9755).", "LDA single points in our DFT code, with a search for lower electronic states (94 atoms): 91 s on 8 vCPUs (AMD EPYC 9755).", "HSE06 single points in our DFT code, with a search for lower electronic states (94 atoms): 51 s on one H100.", "r²SCAN+rVV10 single points in our DFT code, with a search for lower electronic states and Berry phases (94 atoms): 1,028 s on 8 vCPUs (AMD EPYC 9755).", "r²SCAN single points in our DFT code, with a search for lower electronic states and Berry phases (94 atoms): 1,424 s on 8 vCPUs (AMD EPYC 9755).", "PBEsol single points in our DFT code, with a search for lower electronic states and Berry phases (94 atoms): 350 s on 8 vCPUs (AMD EPYC 9755)."]}